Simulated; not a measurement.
{"formula": "TiCu2", "space_group": "Cmcm", "property": "Raman spectrum", "method": {"name": "harmonic modes at Γ, from force constants by displacements in r²SCAN", "program": "The DFT code, with our own scripts for the modes and their symmetries", "known_error": "In our tests on 8 metals, half of 23 measured Raman lines were met within 2.1%, but three were 13 to 15% off."}, "notes": ["The lines' areas aren't calculated.", "Scattering by magnons is left out.", "The k-points can move a metal's low modes far: in our tests a denser mesh raised one by half in one metal, and made a large imaginary one real in another.", "The remaining notes are on the crystal's structure and ground state.", "r²SCAN can give a metal moments that are too large, or that the real one lacks, and can choose the wrong order."], "caution": "Some of these results are doubtful; see the notes after them.", "values": {"lines_allowed_by_symmetry": 9, "strongest_line_cm-1": null, "strongest_line_percent_of_area": null, "strongest_line_efficiency_1e-9_per_cm_per_sr": null, "total_efficiency_1e-9_per_cm_per_sr": null, "lines": [{"frequency_cm-1": 93, "symmetry": "Ag", "kinetic_energy_and_motion": "Cu 83%, Ti 17%"}, {"frequency_cm-1": 134, "symmetry": "B1g", "kinetic_energy_and_motion": "Cu 78%, Ti 22%"}, {"frequency_cm-1": 157, "symmetry": "B3g", "kinetic_energy_and_motion": "Cu 67%, Ti 33%"}, {"frequency_cm-1": 187, "symmetry": "B2g", "kinetic_energy_and_motion": "Cu 100%"}, {"frequency_cm-1": 193, "symmetry": "B1g", "kinetic_energy_and_motion": "Cu 95%"}, {"frequency_cm-1": 199, "symmetry": "Ag", "kinetic_energy_and_motion": "Cu 96%"}, {"frequency_cm-1": 250, "symmetry": "B1g", "kinetic_energy_and_motion": "Ti 72%, Cu 28%"}, {"frequency_cm-1": 260, "symmetry": "Ag", "kinetic_energy_and_motion": "Ti 79%, Cu 21%"}, {"frequency_cm-1": 274, "symmetry": "B3g", "kinetic_energy_and_motion": "Ti 67%, Cu 33%"}], "optical_modes_by_where_symmetry_allows_them": {"Raman": "3Ag + 3B1g + B2g + 2B3g", "infrared": "B1u + 2B2u + 2B3u", "neither Raman nor infrared": "Au"}}, "structure": {"cell": {"a": 7.958, "b": 4.523, "c": 4.374}, "sites": [["Ti", "4c", 0, 0.2044, 0.25], ["Cu", "8g", 0.1733, 0.6871, 0.25]], "relaxed_in": "r²SCAN", "starting_structure": "a calculated one from the Materials Project"}, "ground_state": {"method": "r²SCAN", "program": "dft", "energy_above_hull_meV_per_atom": 0, "magnetic_order": "antiferromagnetic"}, "notes_on_the_results": {"notes": ["In r²SCAN the crystal has no gap, so any laser would be in resonance.", "A separate calculation of its harmonic spectrum, by frozen waves, found no imaginary mode at its own wavevectors."]}, "run_times": {"this_property": ["r²SCAN finite-difference Γ-point phonons with their ground state (12 atoms, 576 k-points, spin-polarised): 16 min on 16 vCPUs (AMD EPYC)."]}}